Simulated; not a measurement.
{"what": "Modifying a surface, as before an etch: added HF, on a rearranged form of fluorinated wurtzite ZnO(10-10), with F", "coverage": "2 HF molecules in the cell, which is 1.5 per nm², or 1/4 for each (1×1) cell of the unreconstructed face", "series": "The coverage changes, through 1, 2, 4, 6 and 8 in the cell.", "method": "Plane-wave PAW DFT in our DFT code, with a smooth cutoff centred on 570 eV, a Γ-centred 2×2 mesh, a dipole correction, and Gaussian smearing of 0.02 eV, extrapolated to zero. Slabs and gases were relaxed in r²SCAN+rVV10. RPBE, rev-vdW-DF2 and HSE06 are single points on the r²SCAN+rVV10 structures and lattice, and of those only rev-vdW-DF2 has dispersion. The cell keeps the untreated lattice, so a modified layer can be strained. Energies have no zero-point, thermal or spin–orbit terms, and none is a barrier. Each slab's energy had a search for lower electronic states, spin-polarised ones included (a lighter one in HSE06). Each gas is the lowest of a few shapes, in each functional's own lowest spin, which needn't be the measured ground state.", "starting_surface": "Zn₆₄F₃₂O₄₈, over 134.1 Å². The slab was cut from the bulk crystal, with 4 bilayers, of which the lowest 2 are held. Some of the top layer's O were each exchanged for two F, at places that were sought with the learned potential PET-MAD and ranked in r²SCAN+rVV10. That layer is an oxyfluoride, with about a quarter of the F below the surface. Its back has the same ending, which is held too. All that, and any count in its name, describes the surface as it was first made. A further search with nothing added, on learned potentials and then in DFT, found a rearranged form, which is the start here. Its energy against the first, in eV a cell, is -1.62 in r²SCAN+rVV10, -2.11 in RPBE and -1.62 in rev-vdW-DF2. Back bonds broken: 16 Zn–F and 8 Zn–O. New ones: 8 Zn–F and 12 Zn–O. Atoms other than H, N, O, S and halogens that lie over 1.2 Å from the first places that they best match: 4 Zn (up to 3.6 Å; 2 lifted, by up to 1.5). Its top, from which heights count, lies 0.9 Å above the first form's. A real surface needn't have this form.", "search": "Basin hopping with short anneals, on the learned potentials PET-MAD-XS and PET-MAD-S (1.6), which have no spin, tried 4,652 structures, with the added atoms on the surface, in its bonds and beneath it. From the lowest, 400 more were tried on another learned potential. The lowest from a search that began on the surface as it was first made was a start and a candidate too. The surface's own atoms could move, but none was added or lost. A structure didn't count if a molecule had come off (but for a hydride that hydrogen bonds hold), if two like added atoms had bonded, if one lay among the held atoms, or if it stood over 6 Å above the starting top. DFT calculated 21 of them and relaxed 21, with PET-MAD-S choosing the optimiser's steps. The lowest in this cell needn't be the real surface's form, nor one that it can reach.", "known_errors": "This surface's values haven't been checked against measurements. On elemental metals, r²SCAN+rVV10 overbound 14 measured adatoms by a mean 12% of their bonds (0.41 eV), and RPBE erred by 5%. Against nine measured enthalpies of reactions among main-group gases, the bare electronic energies were off by a mean 2% (0.16 eV) in r²SCAN+rVV10, 8% in RPBE, 5% in rev-vdW-DF2 and 2% in HSE06. Against four of tungsten's fluorides, which also lack spin–orbit coupling, r²SCAN+rVV10 overbound by a mean 7% (0.9 eV). Removal energies haven't been checked against measurements, and aren't etch rates. They can jump by several eV between coverages, with how well the hole heals. Of about 1,600 whose remaining atoms another calculation also reached, a fifth were over 10% lower with the rest in its lowest known form. RPBE's removal energies can be far below the others'. In one test each on Si, TiN and HfO₂, relaxing the slabs in RPBE at its own volume raised them by 1, 5 and 19% (up to 0.65 eV), which closed under a fifth of that difference. A second search, twice as hard and from another seed, ended over 0.05 eV a cell above or below the first in 3 of 78 plain overlayers, and in 33 of 76 rebuilt layers. Those 33 differed by a median 3% of the mean reaction energy (0.04 eV), and four by over 10%. On the same structures and one k-point, VASP differed from our DFT code by a mean 0.7% in both 173 reaction energies (0.01 eV) and 100 removal energies (0.03 eV). Lower structures can still have been missed. A rebuilt layer's shift of levels depends on the structure that its search ended in, which all the methods share. In 76 such layers a second search moved it by a mean 22% (0.24 eV) in r²SCAN+rVV10, and by up to 2 eV, with a change of sign. It moved 78 plain overlayers' shifts by a mean 4%, and seven of those by 0.05 to 0.5 eV.", "lowest_structure_in_r²SCAN+rVV10": "Back bonds broken in the cell: 3 (1 of them to the starting surface's bridging OH, NHₓ or F). Added atoms that lie beneath a neighbour, other than H on N, O or a halogen: 2. Still whole: 0 of the 2 HF. New bonds among the surface's own atoms: 2 Zn–F. Formed, and still on the surface: 1 H₂O (1 bonded to an atom of the surface).", "reaction_energies_eV (negative is downhill)": [{"reaction": "HF(g) → HF(surface, split or whole)", "mean_from_the_starting_surface": {"r²SCAN+rVV10": -0.93, "RPBE": -0.23, "rev-vdW-DF2": -0.66, "HSE06": -0.56}, "methods_on_its_sign": "they agree", "mean_from_1_to_2_in_the_cell": {"r²SCAN+rVV10": -0.96, "RPBE": -0.19, "rev-vdW-DF2": -0.7, "HSE06": -0.53}}], "taking_off_an_atom": {"about": "The energy to take one atom of the surface into the gas, alone or with ligands from within 5 Å. PET-MAD-S ranked up to 12 unlike atoms that have enough within that reach, mostly with only their own and the nearest others, and DFT relaxed what the easiest of those left behind. That had no further search, so each value is an upper bound on its reaction's energy in this cell. A lone atom was taken from a modified site. Bonds and moves are net changes, since a like atom can drop into the hole. Only these products were tried.", "from_this_surface": [{"leaves_as": "ZnF₂(g)", "its_unpaired_electrons_in_r²SCAN+rVV10": 0, "energy_eV": {"r²SCAN+rVV10": 2.98, "RPBE": 1.4, "rev-vdW-DF2": 2.27, "HSE06": 2.28}, "methods_on_the_sign": "they agree", "bonds_cut": {"Zn–O": 1, "Zn–F": 4}, "its_ligands": "It had 2 of its 2 ligands already.", "atoms_tried": 4, "largest_move_of_the_rest_Å": 0.56}, {"leaves_as": "H₂O(g)", "its_unpaired_electrons_in_r²SCAN+rVV10": 0, "energy_eV": {"r²SCAN+rVV10": 1.98, "RPBE": 1.04, "rev-vdW-DF2": 1.71, "HSE06": 1.59}, "methods_on_the_sign": "they agree", "bonds_cut": {"Zn–O": 2}, "its_ligands": "It had 2 of its 2 ligands already.", "atoms_tried": 1, "largest_move_of_the_rest_Å": 0.27, "with_the_rest_in_its_lowest_known_form": {"about": "Another calculation reached a lower structure of the remaining atoms, as the surface with O replaced by 2 F (1 in the cell). Getting there from this one may take several hops, which weren't calculated.", "energy_eV": {"r²SCAN+rVV10": 0.94, "RPBE": 0.05, "rev-vdW-DF2": 0.71, "HSE06": 0.46}}}]}, "the_modified_layer": {"about": "All in r²SCAN+rVV10, as means over each group. For the surface's own atoms, two numbers are the values before and after the modification. Bonds are judged by distance. A back bond joins two of the starting surface's atoms, other than H and terminal groups, and counts as broken once it's 25% longer or another atom has gone into it. ICOHP (more negative for a stronger covalent bond, and not a bond energy) and the bond order ICOBI come from our DFT code's own, still provisional projection, and compare only between bonds of the same elements. Bader's charges are left out where their basins are in doubt. Löwdin's depend on the projection, and show only trends. The starting surface already has atoms like the added ones, so which count as added, here and in the structure, goes only by matching their places, and differs from the net change. That also counts any contact that has only slipped across our limit for a bond, with hardly a move.", "added_atoms": [{"atoms": "2 F, bonded to 3 Zn, with at least one of those over 0.6 Å above it", "height_over_those_Å": 0.03, "Bader_charge_e": -0.76, "Löwdin_charge_e": -0.72, "F–Zn": {"length_Å": 2.059, "range_Å": [1.97, 2.11], "ICOHP_eV": -1.16, "ICOBI": 0.13}}, {"atoms": "2 H, bonded to 1 O", "height_over_those_Å": 0.45, "Bader_charge_e": 0.67, "Löwdin_charge_e": 0.44, "H–O": {"length_Å": 0.982, "ICOHP_eV": -8.93, "ICOBI": 0.72}}], "net_change_in_the_count_of_F_atoms, by_their_bonds_to_atoms_other_than_H": {"F with 2": -1, "F with 3": 3}, "lowest_and_highest_added_atom_over_the_starting_top_Å": [-1.46, -0.28], "mean_distance_to_the_nearest_like_added_atom_Å": {"F": 2.77, "H": 1.65}, "the_surface's_atoms": [{"atoms": "1 lifted O, bonded to 2 H of the added atoms", "rise_Å": 1.87, "Bader_charge_e": [-1.28, -1.25], "change_of_Löwdin_charge_e": 0.53, "back_bonds_an_atom": {"before": 4.0, "kept": 2.0, "broken": 2.0}, "kept_back_bonds": {"to": "Zn", "length_Å": [1.995, 2.21], "ICOHP_eV": [-1.83, -1.15], "ICOBI": [0.243, 0.138]}}, {"atoms": "4 Zn, bonded to 1 F of the added atoms", "rise_Å": 0.06, "Bader_charge_e": [1.39, 1.44], "change_of_Löwdin_charge_e": 0.01, "back_bonds_an_atom": {"before": 4.0, "kept": 3.5, "broken": 0.5, "new": {"F": 0.5}}, "kept_back_bonds": {"to": "F, O", "length_Å": [1.937, 1.986], "ICOHP_eV": [-1.81, -1.65], "ICOBI": [0.216, 0.201]}}, {"atoms": "1 Zn, bonded to 2 F of the added atoms", "rise_Å": 0.48, "Bader_charge_e": [1.44, 1.48], "change_of_Löwdin_charge_e": 0.0, "back_bonds_an_atom": {"before": 4.0, "kept": 3.0, "broken": 1.0}, "kept_back_bonds": {"to": "F, O", "length_Å": [1.917, 2.09], "ICOHP_eV": [-1.82, -1.32], "ICOBI": [0.217, 0.16]}}], "broken_back_bonds_in_the_cell": 3}, "levels_eV": {"about": "The edges are the highest filled and lowest empty levels on the mesh, from the vacuum over the top face. The whole slab's are often states of its untreated back, so the upper half's take only levels with a third or more of their weight above about the starting slab's middle, and can jump by 1 eV or more as a level crosses that share. They are a thin slab's, which may be surface states, and aren't the bulk's ionisation energy or electron affinity.", "edges": {"r²SCAN+rVV10": {"before": {"whole_slab": [-7.62, -5.79], "upper_half": [-7.69, -5.79]}, "after": {"whole_slab": [-7.37, -5.55], "upper_half": [-7.45, -5.55]}}, "HSE06": {"before": {"whole_slab": [-8.55, -5.43], "upper_half": [-8.67, -5.43]}, "after": {"whole_slab": [-8.29, -5.17], "upper_half": [-8.42, -5.17]}}}, "rise_of_the_vacuum_level_over_the_held_atoms'_potential": {"r²SCAN+rVV10": -0.25, "RPBE": -0.23, "rev-vdW-DF2": -0.23, "HSE06": -0.26}}, "other_structures": {"others_that_r²SCAN+rVV10_relaxed_to_within_0.01_to_0.2_eV_a_cell": 6, "some_with_other_sites_or_bonds (which needn't be the next lowest)": [{"r²SCAN+rVV10_energy_above_this_one_eV_a_cell": 0.13, "added_atoms": "2 H bonded to 1 O; 1 F bonded to 2 Zn; 1 F bonded to 2 Zn, with at least one of those over 0.6 Å above it. Broken bonds of the surface's own: 4. New ones: 2."}, {"r²SCAN+rVV10_energy_above_this_one_eV_a_cell": 0.44, "added_atoms": "2 F bonded to 1 H and 1 Zn; 2 H bonded to 1 F. Broken bonds of the surface's own: 0. New ones: 1."}]}, "structure": {"about": "Relaxed in r²SCAN+rVV10, in Cartesian Å, and without its 104 deepest atoms.", "cell": [[12.903, 0.0, 0.0], [0.0, 10.392, 0.0], [0.0, 0.0, 32.0]], "added": ["H 5.47 2.37 15.47", "H 3.83 2.46 15.27", "F 6.22 5.77 14.33", "F 3.45 5.79 14.30"], "others": ["F 3.21 4.57 16.47", "F 6.38 4.47 16.46", "F 9.53 4.95 15.67", "F 0.08 5.00 15.62", "Zn 4.81 5.03 15.50", "Zn 7.75 4.52 15.05", "Zn 11.25 4.46 15.05", "Zn 1.88 4.60 15.04", "F 11.27 2.50 14.93", "O 4.73 2.69 14.92", "F 2.18 2.55 14.88", "F 7.45 2.51 14.84", "F 4.83 10.10 13.13", "O 11.27 4.50 13.07", "O 8.12 4.44 13.06", "F 1.63 9.81 13.06", "O 1.56 4.45 13.06", "F 8.09 9.80 13.05", "F 11.28 9.79 13.05", "Zn 1.62 2.49 13.00", "Zn 11.29 2.50 13.00", "Zn 8.08 2.48 13.00", "Zn 4.86 2.26 12.97", "F 4.83 4.25 12.60", "Zn 6.56 5.30 12.31", "Zn 3.11 5.30 12.28", "Zn 12.87 5.15 12.24", "Zn 9.68 5.14 12.20", "Zn 0.00 10.26 12.18", "O 0.01 1.84 12.15", "Zn 6.48 10.21 12.13", "O 9.68 1.84 12.12", "Zn 9.69 10.26 12.12", "O 3.21 1.82 12.08", "O 6.48 1.80 12.08", "Zn 3.21 10.23 12.08", "F 0.03 7.08 12.00", "F 9.66 7.07 11.96", "F 6.41 7.19 11.95", "F 3.28 7.19 11.92"]}, "run_times": ["r²SCAN+rVV10 relaxation of the starting surface in our DFT code, with other functionals' single points, 2 runs (144 atoms): 1,115 to 1,361 s each on 16 vCPUs (AMD EPYC, Intel Xeon).", "r²SCAN+rVV10 relaxations of a gas in our DFT code, with other functionals' single points, 3 runs (2 to 3 atoms): 800 to 1,851 s each on 8 vCPUs (AMD EPYC, Intel Xeon).", "relaxations with the treatment undone, on the learned potential PET-MAD-S (1.6): 34 s on 16 vCPUs (Intel Xeon Platinum 8488C).", "HSE06 single points in our DFT code, from r²SCAN+rVV10's states, 2 runs (144 to 148 atoms): 53 to 126 s each on one H100.", "basin hopping on the learned potentials PET-MAD-XS and PET-MAD-S (1.6), 2 runs (148 atoms): 1,654 to 1,982 s each on 16 vCPUs (AMD EPYC, Intel Xeon).", "random changes to structures, with no calculation, 2 runs: 7 to 8 s each on 4 vCPUs (AMD EPYC, Intel Xeon).", "relaxations with a learned potential, and not DFT, 2 runs (148 atoms): 17 to 27 s each on one shared H100.", "r²SCAN+rVV10 relaxations of a coverage's candidates in our DFT code, with other functionals' single points (148 atoms): 3,466 s on 16 vCPUs (AMD EPYC).", "r²SCAN+rVV10 relaxations of the surfaces that products leave behind, in our DFT code, with other functionals' single points (145 atoms): 2,410 s on 16 vCPUs (AMD EPYC 9755)."]}